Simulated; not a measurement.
{"series": "Metals at charge +5 in amorphous ZnSnO₃", "what_changes": "the metal", "about": "These values are gathered from the members' own records, and the series may have further members that aren't given here. A pair of members is compared in the methods that have both. The methods disagree on it if two put it in opposite orders, each by more than any stated margin, and it's otherwise too close to tell if one is within that margin. Signs are counted likewise. A percentage is null where the mean size is within the margin. Agreement between methods doesn't show that they're right.", "quantities": [{"quantity": "the barrier to moving 10 Å from the lowest site, in eV", "methods_and_checks": ["Plane-wave PAW DFT, at Γ, as means over one to four periodic amorphous cells. The cells were quenched by a learned potential, or built by bond switching with an assumed chemistry and annealed by one, and then relaxed by DFT. r²SCAN found the structures. The other methods are single points at its lowest sites and its one or two highest tops, and may themselves prefer others. DD-PBE0 is PBE0 with 1/ε∞ of exact exchange. The guest is one added atom, and a charge is the whole cell's. The barriers missed their check, as singly charged ions' barriers in SiO₂ and As₂Se₃ were about a quarter too low, and most other films and charges are unchecked. Cells scatter by about 20%, and barriers over 2.8 eV are usually too high, as lower chains are missed."], "members": [{"member": "V", "note": "r²SCAN's cells give 5.17 and 5.20. Some have doubts on their state or path.", "r²SCAN": 5.18, "r²SCAN+rVV10": 5.16, "PBEsol": 4.77, "HSE06": 5.41, "DD-PBE0": 5.41}, {"member": "Nb", "note": "r²SCAN's cells give 4.84 and 6.53. Some have doubts on their state or path.", "r²SCAN": 5.68, "r²SCAN+rVV10": 5.69, "PBEsol": 5.28, "HSE06": 5.74, "DD-PBE0": 5.75}, {"member": "Mo", "note": "r²SCAN's cells give 7.40 and 8.23. Some have doubts on their state or path.", "r²SCAN": 7.82, "r²SCAN+rVV10": 7.75, "PBEsol": 7.08, "HSE06": 8.04, "DD-PBE0": 8.02}, {"member": "Sb", "note": "r²SCAN's cells give 6.67 and 5.07. Some have doubts on their state or path.", "r²SCAN": 5.87, "r²SCAN+rVV10": 5.88, "PBEsol": 5.34, "HSE06": 6.02, "DD-PBE0": 6.02}, {"member": "Ta", "note": "r²SCAN's cells give 5.46 and 5.61. Some have doubts on their state or path.", "r²SCAN": 5.53, "r²SCAN+rVV10": 5.53, "PBEsol": 5.0, "HSE06": 5.54, "DD-PBE0": 5.55}], "agreement": {"margin": 0.15, "all methods": {"on_each_member's_sign": {"agree": 5, "disagree": 0}, "on_each_pair's_order": {"agree": 7, "disagree": 0, "too_close_to_tell": 3}}, "r²SCAN+rVV10 against r²SCAN": {"on_each_member's_sign": {"agree": 5, "disagree": 0}, "on_each_pair's_order": {"agree": 9, "disagree": 0, "too_close_to_tell": 1}, "mean_difference": -0.014, "mean_absolute_difference_as_percent_of_the_mean_size": 0.4, "mean_absolute_difference_in_changes_between_members_as_percent_of_their_mean_size": 3.4}, "PBEsol against r²SCAN": {"on_each_member's_sign": {"agree": 5, "disagree": 0}, "on_each_pair's_order": {"agree": 8, "disagree": 0, "too_close_to_tell": 2}, "mean_difference": -0.522, "mean_absolute_difference_as_percent_of_the_mean_size": 8.7, "mean_absolute_difference_in_changes_between_members_as_percent_of_their_mean_size": 14.2}, "HSE06 against r²SCAN": {"on_each_member's_sign": {"agree": 5, "disagree": 0}, "on_each_pair's_order": {"agree": 8, "disagree": 0, "too_close_to_tell": 2}, "mean_difference": 0.134, "mean_absolute_difference_as_percent_of_the_mean_size": 2.2, "mean_absolute_difference_in_changes_between_members_as_percent_of_their_mean_size": 10.7}, "DD-PBE0 against r²SCAN": {"on_each_member's_sign": {"agree": 5, "disagree": 0}, "on_each_pair's_order": {"agree": 8, "disagree": 0, "too_close_to_tell": 2}, "mean_difference": 0.134, "mean_absolute_difference_as_percent_of_the_mean_size": 2.2, "mean_absolute_difference_in_changes_between_members_as_percent_of_their_mean_size": 9.8}}}]}